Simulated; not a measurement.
{"formula": "Y2VO4(PO4)", "space_group": "I-4m2", "property": "Raman spectrum", "method": {"name": "harmonic modes at Γ, from force constants, Born charges and Raman tensors by perturbation theory in r²SCAN, with Placzek's formula for a powder's areas at 532 nm and 300 K, off resonance", "program": "The DFT code, with our own scripts for the modes, their symmetries and their areas", "known_error": "In our tests on 40 insulators, half of 110 measured Raman lines were met within 1.4%, and nine in ten within 7%; the line of largest area was the one that is measured strongest in 8 of 10 crystals (whose spectra we took from memory), and no efficiency was set against a measured one."}, "notes": ["Strongest means of largest area. Widths aren't calculated, and a narrow line may stand taller.", "Only a few kinds of bond are examined in naming a mode's motion, so it may also stretch others.", "Stability away from Γ wasn't calculated.", "The remaining notes are on the crystal's structure and ground state.", "In our tests on thirteen oxides of pentavalent V, the gap in r²SCAN was from 13% narrower than the measured one to 30% wider, and more often wider."], "caution": "Some of these results are doubtful; see the notes after them.", "values": {"lines_allowed_by_symmetry": 22, "strongest_line_cm-1": 927, "strongest_line_percent_of_area": 25, "strongest_line_efficiency_1e-9_per_cm_per_sr": 130, "total_efficiency_1e-9_per_cm_per_sr": 510, "lines": [{"frequency_cm-1": 145, "symmetry": "E", "area_percent_of_strongest": 4, "kinetic_energy_and_motion": "O 41%, Y 34%, V 18%"}, {"frequency_cm-1": 166, "symmetry": "B2", "area_percent_of_strongest": 10, "kinetic_energy_and_motion": "Y 84%"}, {"frequency_cm-1": 184, "symmetry": "E", "area_percent_of_strongest": 9, "kinetic_energy_and_motion": "O 53%, Y 47%"}, {"frequency_cm-1": 204, "symmetry": "E", "area_percent_of_strongest": 6, "kinetic_energy_and_motion": "O 43%, Y 42%"}, {"frequency_cm-1": 251, "symmetry": "E", "area_percent_of_strongest": 16, "kinetic_energy_and_motion": "O 62%, V 20%, Y 16%"}, {"frequency_cm-1": 257, "symmetry": "B2", "area_percent_of_strongest": 1, "kinetic_energy_and_motion": "O 51%, Y 38%"}, {"frequency_cm-1": 287, "symmetry": "B1", "area_percent_of_strongest": 27, "kinetic_energy_and_motion": "O 100%"}, {"frequency_cm-1": 293, "symmetry": "B2", "area_percent_of_strongest": 2, "kinetic_energy_and_motion": "O 47%, Y 28%, V 20%"}, {"frequency_cm-1": 322, "symmetry": "E", "area_percent_of_strongest": 13, "kinetic_energy_and_motion": "O 76%"}, {"frequency_cm-1": 343, "symmetry": "E", "area_percent_of_strongest": 2, "kinetic_energy_and_motion": "O 89%"}, {"frequency_cm-1": 388, "symmetry": "B1", "area_percent_of_strongest": 2, "kinetic_energy_and_motion": "O 100%"}, {"frequency_cm-1": 431, "symmetry": "A1", "area_percent_of_strongest": 81, "kinetic_energy_and_motion": "O 100%"}, {"frequency_cm-1": 495, "symmetry": "B2", "area_percent_of_strongest": 17, "kinetic_energy_and_motion": "O 71%, V 26%"}, {"frequency_cm-1": 508, "symmetry": "A1", "area_percent_of_strongest": 11, "kinetic_energy_and_motion": "O 100%"}, {"frequency_cm-1": 542, "symmetry": "E", "area_percent_of_strongest": 2, "kinetic_energy_and_motion": "O 76%, P 23%"}, {"frequency_cm-1": 620, "symmetry": "B2", "area_percent_of_strongest": "<1", "kinetic_energy_and_motion": "O 70%, P 29%"}, {"frequency_cm-1": 835, "symmetry": "E", "area_percent_of_strongest": 18, "kinetic_energy_and_motion": "O 70%, V 29%"}, {"frequency_cm-1": 848, "symmetry": "B2", "area_percent_of_strongest": 18, "kinetic_energy_and_motion": "O 65%, V 34%"}, {"frequency_cm-1": 927, "symmetry": "A1", "area_percent_of_strongest": 100, "kinetic_energy_and_motion": "O 100%"}, {"frequency_cm-1": 963, "symmetry": "A1", "area_percent_of_strongest": 45, "kinetic_energy_and_motion": "O 100%; stretches P–O"}, {"frequency_cm-1": 986, "symmetry": "E", "area_percent_of_strongest": 9, "kinetic_energy_and_motion": "O 58%, P 41%; stretches P–O"}, {"frequency_cm-1": 1030, "symmetry": "B2", "area_percent_of_strongest": 5, "kinetic_energy_and_motion": "O 57%, P 43%; stretches P–O"}], "optical_modes_by_where_symmetry_allows_them": {"Raman": "4A1 + 2B1", "Raman and infrared": "7B2 + 9E", "neither Raman nor infrared": "2A2"}, "mean_electronic_permittivity": 3.55}, "structure": {"cell": {"a": 7.03, "c": 6.154}, "sites": [["Y", "2a", 0, 0, 0], ["Y", "2c", 0, 0.5, 0.25], ["V", "2b", 0, 0, 0.5], ["P", "2d", 0, 0.5, 0.75], ["O", "8i", 0.1846, 0, 0.6786], ["O", "8i", 0.3275, 0, 0.0938]], "relaxed_in": "r²SCAN", "starting_structure": "a calculated one, made by putting other elements into a structure from the Materials Project or the Crystallography Open Database and relaxing it with the learned potential PET-OMat"}, "ground_state": {"method": "r²SCAN", "program": "dft", "energy_above_hull_meV_per_atom": 6, "magnetic_order": "none"}, "notes_on_the_results": {"notes": ["The line at 431 cm⁻¹ is 81% as strong as the strongest, so a small error could make them change places.", "In the vibration at 927 cm⁻¹, with the largest move of an atom taken as 0.1 Å, the first-order changes of length include +0.02 Å for P–O (1.55 Å long), −0.10 Å for V–O (1.70 Å long) and −0.02 to +0.09 Å for Y–O (2.26 to 2.44 Å long, and changing most at 2.26).", "For the three strongest lines, the sites with at least 15% of the kinetic energy are: O1 (95%) in the A1 line at 927 cm⁻¹; O1 (73%) and O2 (27%) in the A1 line at 431 cm⁻¹; O2 (96%) in the A1 line at 963 cm⁻¹. An element's sites are numbered in the structure's order.", "Polar modes are given at their transverse frequencies, with only the Raman area that is scattered within about 15 cm⁻¹ of those. Their longitudinal and oblique waves scatter at other frequencies, up to 1104 cm⁻¹, and are left out of the lines, the total and the shares."]}, "run_times": {"this_property": ["r²SCAN DFPT Γ-point phonons, permittivity and Born charges with their ground state (12 atoms, 4×4×4 k-mesh, further k-points of its own for the field's response): 20 s on 16 vCPUs (AMD EPYC).", "r²SCAN DFPT Raman tensors and χ⁽²⁾ with their ground state (12 atoms, 3×3×3 k-mesh, further k-points of its own for the field's response): 27 s on 16 vCPUs (AMD EPYC).", "Together these used 13 vCPU-minutes."]}}